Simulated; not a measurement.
{"formula": "Mo2O2(PO4)(P2O7)", "space_group": "Cc", "property": "band gap and magnetic moments under pressure", "method": {"name": "r²SCAN+U (U = 2.7 eV on Mo), from cells of slightly less and more volume with the shape and atoms relaxed, at 0 K", "program": "dft", "known_error": "In our tests of r²SCAN on nine mostly stiff crystals without moments, the gap's dE/d ln V was on average 1.0 eV from the measured one and its dE/dP 7 meV per GPa, though a soft crystal's error per GPa can be many times that, and those tests say nothing of a magnet's slopes."}, "notes": ["The remaining notes are on the crystal's structure and ground state.", "The gap in r²SCAN+U may be too narrow, but a U on Mo or W can also open a gap in a crystal that is really a metal.", "r²SCAN+U can choose the wrong magnetic order, or give one to a crystal that really has none.", "A U can give moments to a compound with one d electron that really has none, as it does the metal SrVO₃, and VO₂, whose ions really pair."], "caution": "Some of these results are doubtful; see the notes after them.", "values": {"gap_slope_with_pressure_meV_per_GPa": -24.6, "gap_slope_with_log_volume_eV": 0.49, "least_direct_gap_slope_with_log_volume_eV": 0.58, "log_moment_slope_with_log_volume": 0.18, "hydrostatic_bulk_modulus_GPa": 19.8}, "structure": {"cell": {"a": 10.659, "b": 14.664, "c": 8.836, "beta": 126.01}, "sites": [["Mo", "4a", 0, 0.0895, 0], ["Mo", "4a", 0.0079, 0.4092, 0.6561], ["P", "4a", 0.1992, 0.2123, 0.8934], ["P", "4a", 0.253, 0.4921, 0.5808], ["P", "4a", 0.3075, 0.2107, 0.2693], ["O", "4a", 0.0819, 0.1405, 0.8579], ["O", "4a", 0.0908, 0.0099, 0.557], ["O", "4a", 0.1199, 0.4317, 0.5518], ["O", "4a", 0.1433, 0.2811, 0.7434], ["O", "4a", 0.1673, 0.1603, 0.232], ["O", "4a", 0.1811, 0.4506, 0.9004], ["O", "4a", 0.2517, 0.2648, 0.0806], ["O", "4a", 0.3061, 0.4461, 0.245], ["O", "4a", 0.3501, 0.1636, 0.9463], ["O", "4a", 0.3786, 0.2778, 0.4242], ["O", "4a", 0.3805, 0.4319, 0.6099], ["O", "4a", 0.4097, 0.0065, 0.5937], ["O", "4a", 0.4262, 0.1411, 0.2891]], "relaxed_in": "r²SCAN+U (U = 2.7 eV on Mo)", "starting_structure": "a calculated one from the Alexandria database"}, "ground_state": {"method": "r²SCAN+U", "program": "dft", "energy_above_hull_meV_per_atom": 10, "band_gap_eV": 1.38, "magnetic_order": "ferromagnetic", "kind_of_order_is_decided_in_this_method": false}, "notes_on_the_results": {"notes": ["With 2% less and more volume (steps of 0.02 in ln V), and the shape and atoms relaxed, in the same magnetic order, the pressure changes by +0.40 and −0.39 GPa, which is a bulk modulus of 19.8 GPa. Each 1% of volume changes a by −0.19%, b by 0.53% and c by 0.48%, and the angles too.", "The r²SCAN+U gap changes by −10 meV when squeezed and by +10 meV when stretched, so dE/d ln V is 0.49 eV and dE/dP is −24.6 meV per GPa.", "The least direct gap changes by −11 meV when squeezed and by +12 meV when stretched, so its dE/d ln V is 0.58 eV and its dE/dP is −29.1 meV per GPa.", "The integral of the spin density's size, which is 0.07 μB per atom, changes by −0.33% when squeezed and by +0.38% when stretched, so d ln m/d ln V is 0.18. The net moment doesn't change.", "Its elastic constants didn't settle whether the structure is mechanically stable, and these results are for it with its symmetry kept.", "A slope of under 1 eV in the volume is within the method's error, so even its sign is unsure.", "The remaining notes are on the crystal's structure and ground state.", "The crystal lies 10 meV per atom above another structure of this formula, one from the Materials Project in space group P2_1/c.", "The magnetic order is undecided, since the lowest states are too close to rank with confidence."]}, "run_times": {"this_property": ["r²SCAN+U relaxation in a fixed cell, 7 runs (36 atoms, 80 k-points, spin-polarised): from 3.3 min (5 steps) to 8.5 min (9 steps) on 16 vCPUs (Intel Xeon), summing to 45 min.", "r²SCAN+U single point with band energies, 3 runs (36 atoms, 80 k-points, spin-polarised): from 2.6 min (bands at 38 k-points) to 2.7 min (bands at 39 k-points) on 16 vCPUs (Intel Xeon), summing to 8.0 min.", "Together these used 14 vCPU-hours."]}}